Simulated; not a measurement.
{"formula": "Cs2PaO4", "space_group": "I4/mmm", "property": "plasma frequency and Fermi velocity", "method": {"name": "r²SCAN", "program": "The DFT code and BoltzTraP2 26.3.1", "known_error": "In our tests on 28 metals, its plasma frequencies missed the measured ones by 13% in the median and were mostly too high, most of all in the magnets Fe and FeSn, at 1.7 and 2.6 times the measured."}, "notes": ["BoltzTraP2 interpolated the bands from 1200 irreducible k-points. The sums over the Fermi surface are at 300 K, without spin–orbit coupling. The plasma frequency is Drude's, unscreened. All electrons are taken to have one mean free path λ, which isn't calculated. Correlations that make electrons heavier are left out.", "In reality an actinide's 5f bands are much changed by spin–orbit coupling and by correlation, which are left out, so these figures are only a rough guide wherever those bands reach the Fermi level.", "These are the figures of the magnetic order that is given, and can change much with that order.", "The remaining notes are on the crystal's structure and ground state.", "Few compounds of Pa have been made, so a missing competing phase is likelier than usual.", "Without a U, r²SCAN can turn an insulating oxide or halide with moments into a metal.", "r²SCAN can give a metal moments that are too large, or that the real one lacks, and can choose the wrong order."], "caution": "Some of these results are doubtful; see the notes after them.", "values": {"plasma_frequency_eV": 1.1, "rms_fermi_velocity_1e5_m_per_s": 2.08, "resistivity_times_mean_free_path_1e-16_ohm_m2": 91.0, "lowest_plasma_frequency_eV": 0.06, "highest_plasma_frequency_eV": 1.35, "resistivity_times_mean_free_path_along_best_axis_1e-16_ohm_m2": 60.7, "resistivity_times_mean_free_path_along_worst_axis_1e-16_ohm_m2": null}, "structure": {"cell": {"a": 4.481, "c": 14.897}, "sites": [["Cs", "4e", 0, 0, 0.3446], ["Pa", "2a", 0, 0, 0], ["O", "4c", 0, 0.5, 0], ["O", "4e", 0, 0, 0.1345]], "relaxed_in": "r²SCAN", "starting_structure": "a calculated one from the Alexandria database"}, "ground_state": {"method": "r²SCAN", "program": "dft", "energy_above_hull_meV_per_atom": 24, "magnetic_order": "antiferromagnetic", "kind_of_order_is_decided_in_this_method": false}, "notes_on_the_results": {"notes": ["The plasma frequency is 1.35 eV in the ab plane and 0.06 along c, with a root mean square of 1.10. On their own k-mesh, these sums have 0.23 states per eV and atom at the Fermi level.", "The resistivity times λ is 60.7 × 10⁻¹⁶ Ω m² in the ab plane and 21000 along c, with a harmonic mean of 91.0. A product of over 999 isn't given as a value, since it is only rough, and the k-mesh's noise can make it far too low.", "A plasma frequency under 0.2 eV may be mostly the k-mesh's noise.", "In this method it has few carriers, whose number rests on a slight overlap of the bands, so these figures are only rough.", "The remaining notes are on the crystal's structure and ground state.", "The magnetic order is undecided, since the lowest states are too close to rank with confidence.", "Spin–orbit coupling takes the ground state's density of states at the Fermi level from 0.24 to 0.51 per eV per atom. So large a change may come from a sharp peak, and is then unreliable.", "The moments vanish in a run with spin–orbit coupling, so the magnetic order that is given may exist only without it."]}, "run_times": {"this_property": ["r²SCAN single point with band energies, 10 runs (14 atoms, 288 k-points, spin-polarised): from 16 s (bands at 40 k-points) to 66 s (bands at 600 k-points) on 16 vCPUs, summing to 7.2 min.", "BoltzTraP2, band interpolation and Boltzmann transport, 5 runs (14 atoms, 12 bands): from 4 s (84 irreducible k-points) to 17 s (1,200 irreducible k-points) on 4 vCPUs (AMD EPYC), summing to 37 s.", "Together these used 2.0 vCPU-hours."]}}